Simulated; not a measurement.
{"material": "amorphous Sn₅₂Ga₄₀Zn₈ oxide", "family": "amorphous oxide semiconductors", "design": {"base": "Sn", "second": "Ga", "second_percent": 40, "third": "Zn", "third_percent": 8, "fourth": null, "fourth_percent": 0}, "nominal_atomic_percent": {"Ga": 14.71, "O": 63.24, "Sn": 19.12, "Zn": 2.94}, "method": "One cell of this glass, which learned potentials quenched from the melt and DFT then relaxed. One cell's values scatter about the glass's. Springs kept the hot anions from pairing. So fast a quench leaves more disorder than a real glass has, and the composition may really crystallise or unmix. VASP then calculated the cells in r²SCAN+rVV10 at one k-point, without spin. A cell counts as relaxed if no force is over 0.15 eV/Å. A learned potential proposes how the ions follow a strain or a field, and directions in which it slides are pinned. That can leave one cell's modulus a fifth too high. The moduli are Voigt's averages, an upper bound. Neighbours are counted within 1.32 times the cation's usual distance to its three nearest anions, and their means are over the cations. The mean bond length averages each kind of bond's median. The formation energy is from the elements' crystals and molecules, whose runs had their own cutoff and k-meshes, with no correction. The electrons' responses are plain r²SCAN's. ε∞ is from our DFT code, by perturbation theory on a 3×3×3 mesh, with the cells as VASP had relaxed them. The ions' part of κ is VASP's, with Born charges from a finite field at one k-point. The spectrum is VASP's, of independent electrons on a 3×3×3 mesh, with the empty bands raised by HSE06's shift. Tauc's line is fitted where α is 30,000 to 200,000 per cm, and no gap is given where it ends well below the cells' lowest transitions. The index is at 633 nm, from our DFT code's ε∞, with that spectrum's dispersion.", "check_against_measurements": {"summary": "Against measurements on dense films and bulk glasses of oxides and oxynitrides, this method's mean error, and its root-mean-square error in a change, were: density 1% low and 5% (45 cases); Young's modulus 18% low and 21% (29 cases); index 1% high and 3% (34 cases); dielectric constant κ 3% low and 37% (76 cases); Tauc gap 13% low and 23% (31 cases, and 1 with no value). Over amorphous materials of all sorts, they were 1% high and 2% for 50 bond lengths, and 1% high and 13% for 53 coordination numbers. No formation energy or thermal conductivity was compared. Those cases had ε∞ from VASP's finite field at one k-point, so the index and κ with our DFT code's ε∞ haven't been compared with measurements.", "properties": {"density": {"bar": "met", "least_change_taken_as_resolved": "12%"}, "Young's modulus": {"bar": "missed, with an error in a change of 21% (23% among films), against a bar of 11% and 64% for predicting no change", "least_change_taken_as_resolved": "26%"}, "refractive index": {"bar": "missed, with an error in a change of 4.1% among films, against a bar of 3.5% and 19% for predicting no change", "least_change_taken_as_resolved": "7%"}, "dielectric constant κ": {"bar": "missed, with an error in a change of 37% (45% among films), against a bar of 15% and 90% for predicting no change", "least_change_taken_as_resolved": "57%"}, "mean bond length": {"bar": "missed, with an error in a change of 2.7% among films, against a bar of 2% and 22% for predicting no change", "least_change_taken_as_resolved": "4%"}, "mean coordination number": {"bar": "missed, with an error in a change of 13% (15% among films), against a bar of 10% and 69% for predicting no change", "least_change_taken_as_resolved": "17%"}}}, "atoms_in_the_cell": {"Ga": 14, "O": 62, "Sn": 19, "Zn": 3}, "density_g_per_cm3": 6.201, "youngs_modulus_gpa": 119.711, "mean_coordination": 5.333, "mean_bond_length_angstrom": 2.009, "formation_energy_ev_per_atom": -1.807, "static_dielectric_constant": 14.53, "refractive_index": 2.104, "bulk_modulus_gpa": 100.308, "shear_modulus_gpa": 46.004, "electronic_dielectric_constant": 4.204, "hse06_gap_between_levels_at_gamma_ev": 1.966, "failures": [], "structure_from_the_learned_potential": {"cubic_cell_side_angstrom": 10.612, "positions_angstrom": {"Ga": [[4.66, 6.804, 1.481], [9.083, 8.659, 1.0], [4.168, 9.844, 0.294], [4.198, 6.836, 9.21], [10.567, 5.447, 5.95], [2.287, 2.078, 10.445], [5.119, 3.161, 0.668], [7.862, 3.578, 5.753], [6.028, 2.03, 3.856], [10.005, 5.542, 2.428], [6.686, 5.174, 3.378], [8.301, 3.217, 1.819], [9.879, 4.072, 9.687], [3.07, 2.168, 2.712]], "O": [[2.663, 9.376, 1.171], [0.206, 7.392, 5.513], [7.327, 1.779, 2.571], [6.14, 5.685, 7.455], [5.691, 9.321, 5.177], [9.307, 2.472, 5.223], [0.837, 4.876, 9.337], [9.238, 4.761, 0.82], [5.529, 2.661, 9.453], [5.492, 6.149, 10.476], [3.871, 4.099, 6.498], [3.143, 6.898, 0.312], [2.143, 3.352, 3.718], [10.187, 10.294, 1.564], [9.232, 2.629, 8.29], [6.786, 6.568, 2.169], [7.113, 8.412, 7.729], [1.554, 8.87, 7.987], [3.148, 0.512, 9.888], [8.71, 10.06, 9.943], [1.218, 5.635, 1.774], [2.782, 2.465, 8.403], [3.462, 5.148, 8.997], [1.125, 8.302, 2.938], [10.55, 8.171, 10.514], [7.44, 0.669, 4.849], [9.354, 10.38, 7.047], [3.007, 0.519, 3.653], [8.156, 8.432, 4.931], [6.719, 2.833, 7.086], [1.819, 1.371, 1.595], [4.845, 1.676, 5.237], [3.082, 6.361, 4.946], [1.414, 0.903, 6.494], [4.848, 2.276, 2.365], [7.755, 7.795, 10.516], [10.42, 10.373, 4.122], [3.896, 7.279, 7.292], [9.843, 2.196, 2.439], [0.426, 0.29, 9.118], [0.6, 3.607, 6.602], [6.426, 3.75, 4.557], [8.723, 5.188, 6.226], [3.275, 3.409, 0.647], [8.503, 4.574, 3.217], [0.465, 2.615, 10.365], [4.096, 0.385, 7.244], [5.866, 10.549, 0.297], [6.634, 4.086, 1.236], [7.954, 9.455, 2.477], [9.628, 7.344, 7.882], [0.336, 5.122, 4.119], [2.555, 9.191, 5.28], [1.377, 5.956, 7.018], [9.372, 7.287, 2.438], [8.348, 2.222, 0.061], [6.097, 6.485, 4.636], [8.216, 5.09, 9.174], [6.786, 0.32, 8.092], [4.23, 5.361, 2.583], [4.753, 8.631, 9.54], [4.936, 8.426, 2.353]], "Sn": [[7.472, 9.888, 6.322], [7.361, 2.088, 8.885], [1.546, 10.213, 2.592], [4.015, 10.443, 5.254], [4.676, 2.416, 7.296], [7.915, 6.466, 7.64], [9.985, 1.009, 0.111], [6.538, 8.281, 3.524], [2.397, 5.316, 3.395], [10.288, 1.692, 6.822], [7.394, 5.823, 0.302], [6.691, 9.364, 9.541], [10.023, 8.362, 4.043], [2.088, 7.674, 6.376], [10.185, 9.045, 8.685], [8.773, 0.598, 3.282], [4.766, 5.926, 6.064], [2.107, 4.304, 7.817], [2.275, 0.182, 8.124]], "Zn": [[2.294, 5.108, 0.073], [1.517, 7.752, 0.928], [0.17, 3.105, 3.94]]}}, "structure_relaxed_by_dft": {"cubic_cell_side_angstrom": 10.578, "positions_angstrom": {"Ga": [[4.664, 6.794, 1.446], [9.042, 8.644, 1.014], [4.19, 9.793, 0.376], [4.191, 6.812, 9.157], [10.535, 5.423, 5.932], [2.28, 2.067, 10.416], [5.107, 3.124, 0.651], [7.842, 3.579, 5.664], [6.0, 1.989, 3.85], [9.956, 5.533, 2.445], [6.539, 5.127, 3.297], [8.271, 3.225, 1.819], [9.844, 4.059, 9.65], [3.059, 2.158, 2.686]], "O": [[2.629, 9.343, 1.178], [0.19, 7.371, 5.52], [7.309, 1.773, 2.554], [6.113, 5.661, 7.436], [5.656, 9.297, 5.145], [9.29, 2.436, 5.165], [0.832, 4.884, 9.294], [9.209, 4.772, 0.822], [5.517, 2.662, 9.405], [5.488, 6.118, 10.408], [3.857, 4.081, 6.463], [3.137, 6.875, 0.301], [2.168, 3.35, 3.721], [10.144, 10.263, 1.58], [9.228, 2.606, 8.245], [6.749, 6.575, 2.14], [7.089, 8.382, 7.707], [1.557, 8.829, 7.976], [3.185, 0.512, 9.898], [8.682, 10.052, 9.912], [1.218, 5.617, 1.761], [2.772, 2.438, 8.382], [3.469, 5.107, 8.959], [1.106, 8.255, 2.947], [10.51, 8.14, 10.491], [7.398, 0.683, 4.845], [9.333, 10.328, 7.017], [2.996, 0.514, 3.64], [8.119, 8.395, 4.938], [6.713, 2.834, 7.035], [1.774, 1.363, 1.596], [4.796, 1.674, 5.233], [3.078, 6.355, 4.912], [1.442, 0.865, 6.489], [4.84, 2.218, 2.336], [7.727, 7.782, 10.475], [10.391, 10.353, 4.136], [3.897, 7.277, 7.258], [9.824, 2.2, 2.409], [0.446, 0.291, 9.118], [0.602, 3.575, 6.565], [6.352, 3.729, 4.529], [8.693, 5.171, 6.196], [3.259, 3.402, 0.67], [8.43, 4.567, 3.229], [0.466, 2.629, 10.33], [4.102, 0.355, 7.244], [5.881, 10.548, 0.319], [6.591, 4.095, 1.26], [7.913, 9.443, 2.494], [9.605, 7.298, 7.887], [0.339, 5.11, 4.099], [2.526, 9.149, 5.234], [1.398, 5.923, 6.981], [9.319, 7.276, 2.446], [8.333, 2.258, 0.048], [6.062, 6.47, 4.606], [8.173, 5.038, 9.131], [6.769, 0.334, 8.056], [4.278, 5.336, 2.584], [4.748, 8.613, 9.532], [4.924, 8.446, 2.289]], "Sn": [[7.432, 9.853, 6.306], [7.355, 2.109, 8.834], [1.532, 10.168, 2.608], [3.978, 10.41, 5.256], [4.673, 2.407, 7.272], [7.888, 6.439, 7.608], [9.96, 1.024, 0.135], [6.508, 8.255, 3.508], [2.408, 5.307, 3.369], [10.273, 1.662, 6.779], [7.384, 5.815, 0.292], [6.669, 9.357, 9.512], [9.978, 8.341, 4.054], [2.076, 7.653, 6.358], [10.155, 9.013, 8.669], [8.751, 0.619, 3.292], [4.75, 5.901, 6.038], [2.102, 4.272, 7.789], [2.296, 0.168, 8.145]], "Zn": [[2.282, 5.09, 0.061], [1.503, 7.711, 0.932], [0.202, 3.087, 3.919]]}}, "run_times": ["r²SCAN response to a field in our DFT code, 4 runs (98 to 103 atoms): 26 to 42 s each on one H100."]}